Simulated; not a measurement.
{"formula": "Fe4Pd15Te", "space_group": "P4/mmm", "property": "orbital make-up of the electronic states", "method": {"name": "r²SCAN, with Löwdin's projections of the states", "program": "our DFT code", "known_error": "In our tests on 61 crystals, our DFT code and VASP agreed within 0.05 eV on a centre and 1 point on a share nine times in ten, but another choice of orbitals often changes a share by 10 to 60% of itself, and typically moves a centre by 0.1 eV, or by 0.3 for an early metal's d and 0.7 for a metal's p."}, "notes": ["Our DFT code projects the states on free atoms' orbitals, made orthogonal by Löwdin's method, and our own script averages over energy, so counts and shares are approximate.", "A shell's centre is the mean energy of the middle 80% of its filled states, over all its element's atoms, and its marks are the means around their 10% and 90% points. Its count includes its share of the bonds, so a formally empty shell has one too.", "Energies are from the Fermi level, and states are counted down to −12 eV, or −17 for Te 5s and Te 5p. A shell may have gaps between its marks, so its centre is a mean and needn't be a level. Weight in a distant band can pull a mark far out, and the centre too.", "Densities of states are of both spins, and are converged to about 5%, except beside narrow peaks and in dips. Those at the Fermi level are averaged over about 0.1 eV, so beside a steep edge they take in its tail.", "The rest of the states lies in shells that aren't named, such as most elements' outer s, or in no orbital, as between the atoms. Most metals' empty p shells aren't projected on, so their neighbours' counts and shares take in part of that weight.", "These states are calculated without spin–orbit coupling, which would split Te 5p.", "The remaining notes are on the crystal's structure and ground state.", "r²SCAN can give a metal moments that are too large, or that the real one lacks, and can choose the wrong order."], "caution": "The crystal's structure or ground state is in some doubt; see the notes after the results.", "structure": {"cell": {"a": 3.899, "c": 19.558}, "sites": [["Fe", "2g", 0, 0, 0.2074], ["Fe", "2g", 0, 0, 0.4023], ["Pd", "1c", 0.5, 0.5, 0], ["Pd", "2e", 0, 0.5, 0.5], ["Pd", "2h", 0.5, 0.5, 0.2081], ["Pd", "2h", 0.5, 0.5, 0.4027], ["Pd", "4i", 0, 0.5, 0.1112], ["Pd", "4i", 0, 0.5, 0.3056], ["Te", "1a", 0, 0, 0]], "relaxed_in": "r²SCAN", "starting_structure": "a calculated one from the Alexandria database"}, "values": {"filled_shells": {"Fe 3d": {"electrons_per_atom": 6.3, "centre_eV": -4.15, "lower_mark_eV": -5.6, "upper_mark_eV": -1.4}, "Pd 4d": {"electrons_per_atom": 9.3, "centre_eV": -2.93, "lower_mark_eV": -5.0, "upper_mark_eV": -1.0}, "Te 5s": {"electrons_per_atom": 1.8, "centre_eV": -12.37, "lower_mark_eV": -13.6, "upper_mark_eV": -3.4}, "Te 5p": {"electrons_per_atom": 3.9, "centre_eV": -5.14, "lower_mark_eV": -7.0, "upper_mark_eV": -0.9}}, "states_at_the_fermi_level_per_eV_per_atom": 0.61, "mean_states_per_eV_per_atom_in_ranges_from_the_fermi_level": {"−1.5 to 0 eV": 1.01, "−0.3 to 0 eV": 0.68, "0 to 0.3 eV": 0.63, "0 to 1.5 eV": 0.79}, "shares_at_the_fermi_level_percent": {"Pd 4d": 63, "Fe 3d": 17, "Te 5p": 8, "the rest": 12}, "states_at_the_fermi_level_per_eV_per_atom_of_its_element": {"Fe 3d": 0.53, "Pd 4d": 0.51, "Te 5s": 0.034, "Te 5p": 0.96}}, "ground_state": {"method": "r²SCAN", "program": "our DFT code", "energy_above_hull_meV_per_atom": 32, "magnetic_order": "ferromagnetic", "kind_of_order_is_decided_in_this_method": false}, "notes_on_the_results": {"notes": ["Within 1.5 eV of the Fermi level the density of states, per eV and atom and averaged over about 0.1 eV, is highest (1.98) at the lower end of that range. Within 1.5 eV of the Fermi level it is lowest (0.30) at the upper end of that range.", "The remaining notes are on the crystal's structure and ground state.", "The magnetic order is undecided, since the lowest states are too close to rank with confidence."]}, "run_times": {"this_property": ["Our DFT code, r²SCAN single point with density of states (20 atoms, 243 k-points, 1,156-point k-mesh for the density of states, spin-polarised): 4.3 min on 16 vCPUs (Intel Xeon)."]}}